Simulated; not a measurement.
{"formula": "C2H4N12", "space_group": "P2_1/c", "property": "refractive index and optical absorption", "method": {"name": "r²SCAN+rVV10 by independent particles, moved to HSE06's gap, without excitons, local fields, phonons or spin–orbit coupling", "program": "dft", "known_error": "In our tests on three crystals of molecules or rare-gas atoms the refractive index was 6 to 9% too high, partly because their relaxed cells are denser than the measured ones."}, "notes": ["Local fields, which are strong in a molecule or a molecular ion, would lower the index most along its bonds, and can halve the birefringence.", "The onsets rest on HSE06's gap, which is too narrow in such crystals, and leave out excitons, which lower a real edge and so take back much of that error, or reverse it. In our two tests, that gap lay 0.3 and 0.4 eV above the measured edge of absorption.", "Coordinates of k are in the reciprocal axes of the conventional cell.", "The remaining notes are on the crystal's structure and ground state.", "In a crystal of molecules, the gap in r²SCAN+rVV10 was typically 35 to 45% narrower than by G₀W₀ in our tests."], "structure": {"cell": {"a": 6.352, "b": 5.583, "c": 12.407, "beta": 121.6}, "sites": [["C", "4e", 0.1602, 0.2495, 0.0848], ["H", "4e", 0.0687, 0.027, 0.789], ["H", "4e", 0.2731, 0.2488, 0.3519], ["N", "4e", 0.0161, 0.0475, 0.0499], ["N", "4e", 0.1275, 0.1831, 0.7699], ["N", "4e", 0.2088, 0.1282, 0.6893], ["N", "4e", 0.2712, 0.1398, 0.5332], ["N", "4e", 0.3496, 0.5585, 0.2024], ["N", "4e", 0.3847, 0.549, 0.1074]], "relaxed_in": "r²SCAN+rVV10", "starting_structure": "a measured one from the Crystallography Open Database"}, "values": {"refractive_index_at_long_wavelengths": 1.86, "electronic_permittivity": 3.48, "refractive_index_at_589_nm": 1.98, "refractive_index_at_589_nm_by_polarisation": {"at 13° from a": 1.75, "at 19° from c": 1.99, "along b": 2.19}, "birefringence_at_long_wavelengths": 0.321, "birefringence_at_589_nm": 0.445, "abbe_number": 7.5, "onset_of_direct_absorption_at_1_per_μm_eV": 3.15, "onset_above_band_gap_eV": 0.0, "onset_of_direct_absorption_at_10_per_μm_eV": 3.15, "direct_absorption_at_589_nm_per_μm": 0, "efficiency_of_an_ideal_solar_cell_0.5_μm_thick_by_direct_absorption_percent": 3.1}, "ground_state": {"method": "r²SCAN+rVV10", "program": "dft", "energy_above_hull_meV_per_atom": 494, "magnetic_order": "none"}, "notes_on_the_results": {"notes": ["Every transition is moved up by 0.98 eV, which makes the least direct gap 3.15 eV, as in HSE06. That is also its band gap.", "The transition across r²SCAN+rVV10's least direct gap, at a point near k = (0.28, 0.11, 0.2), is weak: its Kane energy 2|p|²/m is 0.07 eV, as a mean over polarisations. No transition at that point up to 3.0 eV higher has a mean Kane energy of 1 eV. But absorption is strong just above that gap, so the transition across the least direct gap doesn't describe the edge.", "The polarisations' onsets lie close together: their spread, from where one reaches 1 per μm to where all do, is 0.01 eV.", "Up to 10 eV, the mean ε₂, smoothed by 0.1 eV, has 6 peaks, of which the lowest in energy and the most prominent are 5.9 at 4.0 eV, 1.3 at 6.3 eV, 2.7 at 7.9 eV and 1.9 at 9.3 eV.", "Sunlight (AM1.5G) offers 1.2 mA/cm² above the band gap of 3.15 eV, of which a film 500 nm thick on a mirror, with no reflection at its front, absorbs 1.2. With only the radiative loss of a perfect absorber with that gap, a film's efficiency would be 3.1%."]}, "run_times": {"this_property": ["HSE06 single point with band energies (36 atoms, 24 k-points, bands at 8 k-points): 19 s on 16 vCPUs (AMD EPYC).", "r²SCAN+rVV10 single point with independent-particle optics (36 atoms, 48 k-points, 24-point k-mesh for the optics, 162 bands, k·p interpolation between the k-points): 11 s on 16 vCPUs (AMD EPYC).", "r²SCAN+rVV10 single point with independent-particle optics (36 atoms, 48 k-points, 1 k-point for the optics, 48 empty bands): 11 s on 16 vCPUs (AMD EPYC).", "Together these used 11 vCPU-minutes."]}}